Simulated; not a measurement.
{"formula": "NiRh3", "space_group": "I4/mmm", "property": "magnetocrystalline anisotropy and orbital moments", "method": {"name": "r²SCAN with spin–orbit coupling, in the projected form, by second variation, summed by tetrahedra", "program": "dft", "known_error": "On 20 ferromagnetic metals in our tests, given their measured structures and orders, it had the measured easy direction for 16 and the anisotropy constant within a factor of two for 10, but another order can reverse its sign. r²SCAN has no unique form for spins that can tilt. On 60 random magnets with small cells, in the DFT code but with smearing, older PAW data and coarser k-meshes, the spin–orbit part in its multicollinear form, which we trust less, differed from the projected form's by a median of 21%, and had the other sign for 6. In the projected form, second variation came within 10% of self-consistent runs for 56 of the 58 of those that had both."}, "notes": ["The anisotropy is for 0 K, and includes the dipolar energy. We haven't tested the orbital moments against measurements.", "An element's sites are numbered as they come in the structure.", "The remaining notes are on the crystal's structure and ground state.", "r²SCAN can give a metal moments that are too large, or that the real one lacks, and can choose the wrong order."], "caution": "Some of these results are doubtful; see the notes after them.", "values": {"anisotropy_constant_MJ_per_m3": -0.16, "anisotropy_energy_meV_per_magnetic_atom": -0.053, "easy_plane_at_right_angles_to": "c", "direction_is_clear_of_the_k_point_error": false, "spin_magnetisation_T": 0.4, "orbital_moments_μB": {"spins along c": {"Ni": 0.065, "Rh1": 0.015, "Rh2": 0.027}, "spins along a": {"Ni": 0.061, "Rh1": 0.005, "Rh2": 0.025}}}, "structure": {"cell": {"a": 3.737, "c": 7.485}, "sites": [["Ni", "2a", 0, 0, 0], ["Rh", "2b", 0, 0, 0.5], ["Rh", "4d", 0, 0.5, 0.25]], "relaxed_in": "r²SCAN", "starting_structure": "a calculated one from the Open Quantum Materials Database"}, "ground_state": {"method": "r²SCAN", "program": "dft", "energy_above_hull_meV_per_atom": 16, "magnetic_order": "ferromagnetic"}, "notes_on_the_results": {"notes": ["Spin–orbit coupling is added to the collinear state by second variation. In r²SCAN the spin moments within atomic spheres are Ni 0.96, Rh1 0.26, Rh2 0.33 μB. The magnetic atoms are taken to be those of Ni.", "The spins come out lying in the plane at right angles to c. Along c they cost 0.053 meV per magnetic atom more, so K = −0.162 MJ/m³, to within about 0.086 from the k-points and how they are summed. K is too near its error, so which direction is easier isn't settled.", "In meV per magnetic atom, the energy along a less that along c is made of −0.0301 from spin–orbit coupling in second variation with smearing, −0.0228 from removing the smearing and +0.0001 from the dipolar fields between the atoms (without a sample's shape). Half the change in each element's spin–orbit energy is Ni −0.1980, Rh +0.1673. That splits what two elements cause together equally between them, and would add up to the first part if second order were exact. The shares leave out what removing the smearing adds, so they are at best a rough guide to which element causes the anisotropy.", "Orbital moments are means over a site's atoms, projected on orthogonalised (Löwdin) atomic orbitals, in second variation, and positive where parallel to the atom's spin.", "The anisotropy field 2|K|/M would be 1.03 T, but no field, magnetic hardness or energy product is given as a value, since K's sign isn't settled.", "The elements' parts nearly cancel, so second variation may be far off a self-consistent result.", "The dipolar part is summed over the spin density of the run without spin–orbit coupling. It leaves out each atom's field on itself, taking an atom to be all the points that lie nearest to it.", "In its projected form, r²SCAN sees the spin density only along the direction that is being tested, so a tilt of the spins away from that direction has no exchange field.", "The finest k-mesh has 23,328 points. The directions' energies are summed on it by tetrahedra, which have no smearing but converge more slowly with the k-mesh. The density, the spin and orbital moments and the elements' shares have a Gaussian smearing of 0.1 eV. The PAW data and the cutoff, of 528 eV, are the defaults of the DFT code."]}, "run_times": {"this_property": ["r²SCAN single point (4 atoms, 864 k-points, spin-polarised): 6 s on 4 vCPUs (Intel Xeon).", "NumPy and SciPy, dipolar sum over the spin density: 1 s on 4 vCPUs (Intel Xeon).", "r²SCAN single point with force-theorem magnetic anisotropy, continued from the converged state, 2 runs (4 atoms, 864 k-points, spin-polarised): 47 s (6,912-point k-mesh for the non-self-consistent bands) and 2.0 min (23,328-point k-mesh for the non-self-consistent bands) on 4 vCPUs (Intel Xeon).", "Together these used 12 vCPU-minutes."]}}